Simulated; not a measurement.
{"material": "amorphous SiO₂/largely crystalline HfO₂ with an oxide layer of 75% Yb and 25% Mg", "family": "dipole layers between amorphous silica and largely crystalline hafnia", "design": {"dopant": "Mg", "codopant": "Yb", "share": 75}, "added_cations_1e14_per_cm2": {"Mg": 1.81, "Yb": 5.44}, "method": "Learned potentials made this structure. NEP89 quenched the two films, and PET-MAD relaxed them, and then, with every mass set to 25 u, melted the middle of the stack at 5000 K, held it at 3200 K for 4.5 ps, cooled it to 1400 K in 9 ps and then to 100 K, and relaxed it. r²SCAN in VASP at 420 eV (PAW, Γ point, dipole correction) then relaxed it for up to 12 steps, towards 0.12 eV/Å. Atoms tagged 0 stayed where the potentials put them, and those tagged 2 moved as one body. A threshold shift is the vacuum step of a blank, which is the same stack with a layer of HfO₂, less this stack's. The learned potential is poor for open 4f shells, so it melted Lu in place of Yb, and only the DFT relaxation tells the two apart. There Yb is trivalent, with its 4f electrons held in the core, so their levels are left out of the gap. Our DFT code has no PAW file of Eu, Gd or Yb with 4f in the core, so VASP calculated these cells. The undoped ones are our DFT code's.", "check_against_measurements": "This method missed its check: for six elements, differences between mean shifts were 0.32 V off, where 0.25 was allowed and predicting no change gives 0.44. That supports a large change's direction, and not its size. The other quantities are unchecked. No measured shift was compared for Yb.", "limits": "There is no silicon channel, gate metal or fixed charge, and the layer was put at the interface by hand. The potentials have no explicit long-range electrostatics. PET-MAD's energies favour large dipoles more than r²SCAN's do, so it probably exaggerates differences between layers. The slab's free faces can set its gap. The melt's height is fixed by an assumed volume for each oxide, which the added thickness mostly repeats.", "note": "This is one small glass. Its step scatters from glass to glass by 0.6 to 1.2 V, depending on the layer, so only the mean of many is a prediction. A state's shares are of its weight inside VASP's PAW spheres, and another division would give other shares.", "zero_of_the_shifts": "The blank only adds HfO₂ to HfO₂, which should shift nothing, yet its vacuum step lies 0.26 ± 0.05 V from that of the stack with no layer, for an unknown cause. So the zero of these shifts is unsure by about that much, and those from the blank were mostly more negative than the measured ones.", "threshold_shift_of_all_cells_V": {"mean": -0.277, "standard_error": 0.067, "cells": 126, "mean_from_the_stack_with_no_layer": -0.003}, "r2SCAN": {"vacuum_step_hafnia_less_silica_eV": -2.063, "slab_gap_eV": 3.641, "highest_filled_state_shares": {"Si": 0.01, "O": 0.93, "Hf": 0.0, "Yb": 0.07, "Mg": 0.0}, "lowest_empty_state_shares": {"Si": 0.0, "O": 0.14, "Hf": 0.85, "Yb": 0.0, "Mg": 0.0}, "threshold_shift_V": -0.02, "largest_force_left_eV_per_angstrom": 0.1, "dopants": {"Mg": {"effective_coordination_number": 3.41, "oxygen_bond_angstrom": 1.952, "share_of_its_oxygens_on_Si": 0.71, "share_of_its_oxygens_on_Hf": 0.57}, "Yb": {"effective_coordination_number": 5.59, "oxygen_bond_angstrom": 2.243, "share_of_its_oxygens_on_Si": 0.5, "share_of_its_oxygens_on_Hf": 0.68}}, "Si_O_Si_bridges": 37, "oxygens_on_one_Si": 23, "O_O_bonds": 0}, "structure_from_the_learned_potentials": {"cell_angstrom": [10.5, 10.5, 29.0], "elements": "Si Si Si O O Si O Si O O O O O Si O Si O Si O O O Si O O Si O O O O O Si Si Si O Si Si O Si O O O O Si O Si O O O O O Si Si O O O Si Si O O O Si O O Si O O O O O O O O Hf O O O Hf O O O O O O O O O O O Hf Hf O O O O Hf O Hf Hf Hf Hf Hf O O O O Hf O Hf O Hf Hf O O O O Hf O O Hf O Hf Hf Hf O O Hf Hf O Hf Hf O O O O Hf O O O O O O O O O Yb Mg O O Mg O O O O O Yb Yb Yb O Yb O O O Yb", "tags": "1000001001111010101000100000111111001100000110100011111111101111011010001222122122122221111112211121212112121222112111222112211122122121112212211111111111111111111", "positions_angstrom": [[3.21, 6.911, 15.035], [4.351, 6.326, 8.921], [2.448, 8.462, 8.072], [2.838, 4.144, 6.232], [7.627, 9.33, 5.374], [5.653, 1.527, 7.821], [5.123, 0.823, 9.155], [7.677, 0.293, 6.068], [6.146, 0.677, 6.502], [4.301, 5.747, 15.08], [7.2, 9.276, 10.674], [4.141, 6.232, 10.541], [3.845, 8.34, 15.584], [7.079, 5.138, 6.174], [8.609, 8.19, 12.475], [1.261, 4.443, 6.482], [4.301, 3.906, 13.078], [0.442, 7.311, 6.422], [4.578, 9.327, 10.734], [1.574, 8.473, 6.688], [0.241, 3.421, 5.68], [9.214, 2.897, 5.997], [9.065, 4.269, 9.842], [8.537, 1.519, 5.338], [8.112, 7.9, 6.004], [5.745, 7.101, 8.762], [7.882, 7.853, 7.625], [10.353, 6.924, 7.873], [0.662, 3.021, 10.328], [2.911, 0.844, 10.566], [0.26, 7.31, 9.414], [2.137, 0.867, 11.993], [8.394, 4.007, 11.334], [0.533, 5.884, 10.15], [7.291, 6.694, 8.614], [4.309, 4.074, 6.91], [7.506, 5.29, 16.34], [8.346, 8.139, 10.89], [3.362, 9.729, 8.42], [4.557, 2.524, 7.223], [8.149, 4.062, 5.613], [8.451, 0.153, 7.486], [8.473, 1.536, 8.355], [9.768, 8.341, 10.175], [3.942, 10.424, 9.741], [7.405, 5.312, 7.766], [1.542, 8.285, 9.397], [3.285, 7.091, 7.986], [7.002, 2.208, 8.424], [9.685, 7.836, 5.57], [5.909, 9.49, 11.642], [10.131, 1.844, 10.872], [7.859, 6.754, 10.139], [8.004, 2.775, 17.715], [8.958, 2.485, 11.801], [3.324, 2.86, 13.934], [7.235, 9.194, 16.713], [9.289, 1.138, 9.687], [2.321, 2.239, 12.802], [4.376, 4.826, 8.345], [1.243, 10.324, 16.266], [6.793, 3.936, 11.432], [6.515, 7.962, 17.52], [0.192, 4.386, 9.542], [0.984, 4.418, 8.101], [2.685, 10.143, 12.921], [5.772, 8.377, 12.852], [9.368, 2.627, 7.595], [9.027, 4.925, 12.492], [7.318, 6.586, 5.44], [1.026, 5.926, 5.844], [5.529, 4.662, 5.985], [1.33, 9.643, 19.499], [3.797, 6.43, 21.84], [6.284, 1.184, 23.599], [3.797, 9.93, 21.842], [6.768, 10.218, 19.532], [6.326, 6.431, 21.642], [1.079, 6.426, 21.663], [5.028, 4.718, 20.078], [6.283, 4.682, 23.596], [3.484, 1.177, 23.66], [7.979, 1.248, 19.75], [8.724, 8.178, 23.662], [1.038, 4.677, 23.619], [6.284, 8.187, 23.592], [9.053, 2.924, 21.848], [4.462, 1.719, 14.335], [6.63, 6.856, 19.304], [3.687, 6.096, 19.547], [9.422, 6.73, 14.589], [6.918, 3.44, 14.498], [7.583, 5.099, 19.064], [6.326, 9.938, 21.638], [2.336, 6.428, 23.243], [0.707, 9.356, 17.533], [0.562, 6.429, 19.49], [7.594, 7.901, 14.12], [10.171, 1.175, 22.142], [8.404, 4.853, 14.381], [7.577, 9.929, 23.227], [4.893, 7.892, 19.948], [1.08, 9.929, 21.662], [2.518, 3.336, 15.21], [2.812, 0.283, 16.365], [2.335, 2.926, 23.242], [2.258, 7.589, 19.1], [10.168, 4.675, 22.145], [6.498, 9.479, 15.257], [7.576, 6.428, 23.229], [2.335, 9.928, 23.243], [9.053, 9.926, 21.846], [10.417, 8.236, 20.057], [0.235, 1.031, 19.67], [6.328, 2.927, 21.64], [1.159, 3.123, 19.567], [9.772, 4.134, 15.659], [7.614, 8.411, 19.856], [7.576, 2.925, 23.228], [3.484, 8.178, 23.659], [4.915, 4.68, 22.123], [8.914, 4.583, 17.544], [10.449, 7.566, 16.051], [1.081, 2.922, 21.66], [3.799, 2.929, 21.844], [9.286, 1.334, 18.109], [4.096, 1.245, 18.015], [0.019, 3.133, 17.933], [4.914, 8.182, 22.121], [4.916, 1.18, 22.122], [0.206, 1.082, 16.369], [1.04, 8.179, 23.62], [8.722, 4.675, 23.66], [10.185, 4.673, 20.046], [10.169, 8.178, 22.145], [8.549, 8.488, 15.985], [8.043, 10.264, 17.671], [2.079, 4.954, 19.324], [1.04, 1.179, 23.62], [8.726, 1.174, 23.661], [10.098, 6.383, 17.711], [9.054, 6.427, 21.85], [3.483, 4.679, 23.658], [5.214, 1.209, 19.874], [6.499, 3.102, 19.396], [0.818, 2.997, 16.006], [5.214, 2.88, 17.572], [5.867, 0.383, 12.472], [1.667, 8.601, 13.36], [0.864, 9.251, 15.047], [5.552, 10.22, 17.743], [1.762, 6.734, 15.761], [2.65, 2.309, 18.733], [6.777, 6.171, 13.848], [5.605, 4.387, 16.038], [6.029, 2.547, 12.839], [4.225, 8.494, 17.72], [3.136, 10.057, 18.928], [4.568, 10.076, 14.288], [4.706, 6.268, 17.922], [2.964, 7.154, 13.414], [0.538, 0.74, 11.657], [4.726, 6.042, 12.55]]}, "structure_after_r2SCAN": {"cell_angstrom": [10.5, 10.5, 29.0], "elements": "Si Si Si O O Si O Si O O O O O Si O Si O Si O O O Si O O Si O O O O O Si Si Si O Si Si O Si O O O O Si O Si O O O O O Si Si O O O Si Si O O O Si O O Si O O O O O O O O Hf O O O Hf O O O O O O O O O O O Hf Hf O O O O Hf O Hf Hf Hf Hf Hf O O O O Hf O Hf O Hf Hf O O O O Hf O O Hf O Hf Hf Hf O O Hf Hf O Hf Hf O O O O Hf O O O O O O O O O Yb Mg O O Mg O O O O O Yb Yb Yb O Yb O O O Yb", "tags": "1000001001111010101000100000111111001100000110100011111111101111011010001222122122122221111112211121212112121222112111222112211122122121112212211111111111111111111", "positions_angstrom": [[3.072, 7.026, 14.852], [4.351, 6.326, 8.921], [2.448, 8.462, 8.072], [2.838, 4.144, 6.232], [7.627, 9.33, 5.374], [5.653, 1.527, 7.821], [5.115, 0.842, 9.16], [7.677, 0.293, 6.068], [6.146, 0.677, 6.502], [4.181, 5.874, 14.859], [7.162, 9.29, 10.569], [4.099, 6.258, 10.52], [3.761, 8.415, 15.431], [7.079, 5.138, 6.174], [8.568, 8.282, 12.422], [1.261, 4.443, 6.482], [4.355, 3.977, 12.999], [0.442, 7.311, 6.422], [4.509, 9.358, 10.711], [1.574, 8.473, 6.688], [0.241, 3.421, 5.68], [9.214, 2.897, 5.997], [9.057, 4.304, 9.755], [8.537, 1.519, 5.338], [8.112, 7.9, 6.004], [5.745, 7.101, 8.762], [7.882, 7.853, 7.625], [10.353, 6.924, 7.873], [0.628, 3.06, 10.345], [2.843, 0.91, 10.478], [0.256, 7.322, 9.409], [2.106, 0.975, 11.922], [8.346, 4.096, 11.229], [0.53, 5.903, 10.155], [7.291, 6.694, 8.614], [4.309, 4.074, 6.91], [7.531, 5.342, 16.222], [8.33, 8.184, 10.838], [3.362, 9.729, 8.42], [4.557, 2.524, 7.223], [8.149, 4.062, 5.613], [8.451, 0.153, 7.486], [8.473, 1.536, 8.355], [9.77, 8.371, 10.154], [3.905, 10.467, 9.718], [7.405, 5.312, 7.766], [1.546, 8.29, 9.401], [3.285, 7.091, 7.986], [7.002, 2.208, 8.424], [9.685, 7.836, 5.57], [5.88, 9.5, 11.557], [10.077, 1.902, 10.876], [7.872, 6.769, 10.13], [8.105, 2.855, 17.549], [8.888, 2.572, 11.766], [3.364, 2.948, 13.828], [7.166, 9.384, 16.517], [9.266, 1.151, 9.7], [2.329, 2.353, 12.708], [4.376, 4.826, 8.345], [1.258, 10.41, 16.013], [6.751, 4.009, 11.295], [6.567, 8.05, 17.303], [0.189, 4.414, 9.527], [0.984, 4.418, 8.101], [2.652, 10.246, 12.832], [5.754, 8.354, 12.731], [9.368, 2.627, 7.595], [8.976, 5.039, 12.364], [7.318, 6.586, 5.44], [1.026, 5.926, 5.844], [5.529, 4.662, 5.985], [1.436, 9.726, 19.234], [3.897, 6.499, 21.551], [6.384, 1.253, 23.31], [3.897, 9.999, 21.553], [6.895, 10.312, 19.29], [6.426, 6.5, 21.353], [1.179, 6.495, 21.374], [5.11, 4.766, 19.811], [6.383, 4.751, 23.308], [3.585, 1.246, 23.371], [8.109, 1.302, 19.557], [8.824, 8.247, 23.374], [1.139, 4.746, 23.33], [6.384, 8.256, 23.303], [9.153, 2.992, 21.559], [4.482, 1.784, 14.194], [6.756, 6.943, 19.051], [3.794, 6.13, 19.249], [9.328, 6.8, 14.484], [6.92, 3.515, 14.356], [7.674, 5.167, 18.892], [6.426, 10.006, 21.349], [2.436, 6.496, 22.954], [0.749, 9.483, 17.32], [0.692, 6.509, 19.204], [7.52, 7.957, 14.029], [10.271, 1.244, 21.854], [8.376, 4.919, 14.249], [7.677, 9.998, 22.938], [4.998, 7.923, 19.674], [1.18, 9.998, 21.373], [2.583, 3.429, 15.119], [2.833, 0.38, 16.075], [2.435, 2.995, 22.953], [2.387, 7.655, 18.827], [10.268, 4.744, 21.856], [6.424, 9.552, 15.045], [7.677, 6.497, 22.94], [2.436, 9.997, 22.954], [9.153, 9.995, 21.557], [10.557, 8.304, 19.795], [0.34, 1.107, 19.425], [6.428, 2.996, 21.351], [1.272, 3.201, 19.292], [9.782, 4.202, 15.476], [7.727, 8.493, 19.608], [7.676, 2.994, 22.94], [3.584, 8.246, 23.37], [5.015, 4.749, 21.834], [8.99, 4.662, 17.356], [10.364, 7.702, 15.866], [1.181, 2.991, 21.372], [3.899, 2.998, 21.555], [9.383, 1.413, 17.886], [4.186, 1.325, 17.733], [0.115, 3.202, 17.699], [5.014, 8.25, 21.832], [5.016, 1.249, 21.834], [0.229, 1.176, 16.124], [1.14, 8.248, 23.331], [8.823, 4.744, 23.372], [10.315, 4.762, 19.776], [10.269, 8.247, 21.856], [8.52, 8.684, 15.78], [8.093, 10.403, 17.453], [2.183, 5.014, 19.022], [1.14, 1.248, 23.331], [8.826, 1.243, 23.372], [10.097, 6.497, 17.518], [9.154, 6.496, 21.562], [3.583, 4.748, 23.369], [5.327, 1.257, 19.582], [6.585, 3.183, 19.123], [0.832, 3.085, 15.773], [5.283, 2.966, 17.327], [5.839, 0.399, 12.376], [1.546, 8.716, 13.084], [0.821, 9.331, 14.826], [5.671, 10.284, 17.429], [1.659, 6.824, 15.623], [2.786, 2.345, 18.553], [6.708, 6.199, 13.829], [5.577, 4.592, 15.838], [6.06, 2.583, 12.707], [4.299, 8.537, 17.503], [3.238, 10.129, 18.631], [4.465, 10.155, 14.161], [4.798, 6.279, 17.625], [2.826, 7.282, 13.241], [0.491, 0.817, 11.681], [4.69, 6.132, 12.515]]}, "run_times": ["melt and quench of 2 cells with the learned potential PET-MAD, 64 runs (163 atoms): 2,110 to 5,695 s each on 4 vCPUs (AMD EPYC, Intel Xeon).", "r²SCAN relaxation in VASP, 128 runs (163 atoms): 940 to 15,876 s each on 16 vCPUs (AMD EPYC, Intel Xeon).", "HSE06 single point in VASP, 4 runs (163 atoms): 1,570 to 2,206 s each on 16 vCPUs (AMD EPYC)."]}